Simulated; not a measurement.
{"formula": "RhPd2In3", "space_group": "P4/mmm", "property": "optical response and colour of a metal", "method": {"name": "r²SCAN", "program": "dft", "known_error": "In our tests on 21 metals, its reflectance near 633 nm missed the measured one by 4 percentage points in the median, but by 19 to 28 in copper, TiN and AuAl₂, and in an earlier test by 38 in VN."}, "notes": ["The spectrum is that of independent particles, without local fields or spin–orbit coupling. The free electrons' damping isn't calculated, but taken as 0.1 eV. The transitions between bands are smeared by 0.1 eV, and their lifetimes, which would smooth peaks and dips, are left out.", "A reflectance is a flat surface's at normal incidence, and the colour is that of its mirror reflection in daylight. They and ε are means over polarisations. The film is free-standing and has that mean ε, and the sunlight is AM1.5G. The sphere is far smaller than the wavelength, and a value for a range is a mean over photon energy.", "These are the figures of the magnetic order that is given, and can change much with that order. The plasma energy and colour can be far off if the moments are false.", "The lowest plasmon is taken as the first energy at which ε₁ rises through zero with an ε₂ under 2, or under 5 if that zero is sharp. The strongest peak of energy loss can lie far higher. Over 8 eV ε₁ often grazes zero, so the plasmon can be many eV wide, and another zero could have counted. Its energy hasn't been tested against measurement."], "caution": "The crystal's structure or ground state is in some doubt; see the notes after the results.", "structure": {"cell": {"a": 3.201, "c": 10.024}, "sites": [["Rh", "1a", 0, 0, 0], ["Pd", "2g", 0, 0, 0.3291], ["In", "1d", 0.5, 0.5, 0.5], ["In", "2h", 0.5, 0.5, 0.162]], "relaxed_in": "r²SCAN", "starting_structure": "a calculated one from the Alexandria database"}, "values": {"unscreened_plasma_energy_of_free_electrons_eV": 6.19, "least_unscreened_plasma_energy_over_polarisations_eV": 5.95, "polarisation_of_plasmon_and_onset": "none, as they are those of the mean ε", "lowest_plasmon_eV": 11.86, "interband_onset_eV": null, "reflectance_percent": {"450 nm": 39, "550 nm": 41, "633 nm": 51, "650 nm": 53}, "permittivity_at_633_nm": {"ε1": -3.4, "ε2": 7.8}, "interband_ε2": {"0.5 eV": 59, "0.75 eV": 39, "1 eV": 18, "1.25 eV": 8.9, "1.5 eV": 6.7, "2 eV": 7.3, "3 eV": 9.0, "5 eV": 8.3}, "plasmonic_quality_−ε1/ε2_at_633_nm": 0.44, "colour_CIELAB": {"L*": 71, "a*": 5, "b*": 4, "C*": 7}, "sunlight_absorbed_by_an_opaque_piece_percent": 36, "daylight_through_a_10_nm_film_percent": 45, "width_of_hyperbolic_range_eV": 0.0, "absorption_of_a_small_sphere_in_water_um2_per_um3": {"400 to 700 nm": 26, "700 to 1350 nm": 6.4}, "mean_interband_ε2_from_800_to_2500_nm": 24}, "ground_state": {"method": "r²SCAN", "program": "dft", "energy_above_hull_meV_per_atom": 14, "magnetic_order": "ferromagnetic", "kind_of_order_is_decided_in_this_method": false}, "notes_on_the_results": {"notes": ["The free electrons' plasma energy is 6.19 eV (6.3 across c and 5.9 along c). The mean ε₁ first rises through zero at 2.37 eV, but with an ε₂ of 9.0 that is too damped to count as a plasmon. The lowest zero that is sharp, or has little loss, is the plasmon at 11.86 eV.", "Up to 8 eV, the mean ε₂ of the transitions between bands has local peaks of 9.0 at 2.8 eV and 9.2 at 5.7 eV. It is already over 1 at 0.3 eV, the lowest energy that is looked at, so no onset is given. A clear window, in which it stays under 1 just above the plasmon, is looked for only where the plasmon lies under 5 eV.", "At 633 nm, by axis, ε is −2.5 + 8.6i across c and −5.3 + 6.2i along c. Depending on the polarisation, it reflects 47% across c and 58% along c, a contrast of 11 points.", "Between 0.5 and 5 eV, a small sphere of it in water absorbs with its most prominent peak at 3.76 eV, where its cross-section for each volume is 41 μm² per μm³ and ε is −0.30 + 6.6i for the polarisation that absorbs most. The sphere's plasmon needs ε₁ near −3.5 and a small ε₂.", "From 2.76 eV to 3.81 eV, ε₁ is negative for one polarisation and positive for another, and that is the widest of several such stretches. But to count as hyperbolic it has to be larger in size than ε₂ in both, and no such range is 0.05 eV wide. Within that stretch it comes nearest at 3.32 eV, where ε is 1.3 + 8.4i across c and −0.90 + 8.7i along c.", "The remaining notes are on the crystal's structure and ground state.", "The magnetic order is undecided, since the lowest states are too close to rank with confidence. DFT often gives a metal weak moments that the real one lacks, so this one's may not be real."]}, "run_times": {"this_property": ["r²SCAN single point with independent-particle optics (6 atoms, 968 k-points, 484-point k-mesh for the optics, 94 bands, k·p interpolation between the k-points, spin-polarised): 85 s on 4 vCPUs (AMD EPYC)."]}}